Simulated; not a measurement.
{"formula": "SrIn2O4", "space_group": "Pnma", "property": "the gap and the moments in HISS, a hybrid with two range separations", "method": {"name": "a middle-range hybrid, starting from the crystal as relaxed in r²SCAN", "program": "dft", "run_in": "HISS", "in_general": "HISS has exact exchange only at middle range (Lucero et al., 2012). Spin–orbit coupling and zero-point motion are left out. Allowing for those, in our tests it usually beat HSE06 in main-group semiconductors above 1.5 eV (tetrahedral ones mostly within 0.3), copper and silver halides, and wide-gap ionic crystals, though there it stays too narrow. Narrower gaps were too wide, and transition-metal oxides' by up to 3 eV. The DFT code gives the levels and the moments, and our own scripts find the band edges among them.", "caveats": ["The authors of HISS fitted its three parameters partly to the band gaps of a small set of solids, and this crystal may have been among them."]}, "notes": ["The DFT code calculated the crystal as relaxed in r²SCAN, with no atom moved, in HISS, which has exact exchange only at middle range, on PBE: at most 36%, where two electrons are 0.8 Å apart, and none where they meet or are far apart."], "values": {"band_gap_by_HISS_in_eV": 4.4, "excess_of_the_least_direct_gap_over_the_band_gap_by_HISS_in_eV": 0.06}, "structure": {"cell": {"a": 9.85, "b": 3.276, "c": 11.531}, "sites": [["Sr", "4c", 0.2442, 0.25, 0.1526], ["In", "4c", 0.0695, 0.25, 0.3887], ["In", "4c", 0.0812, 0.25, 0.8939], ["O", "4c", 0.0805, 0.25, 0.5745], ["O", "4c", 0.2933, 0.25, 0.8334], ["O", "4c", 0.3792, 0.25, 0.5211], ["O", "4c", 0.4773, 0.25, 0.2828]], "relaxed_in": "r²SCAN", "starting_structure": "a measured one from the Crystallography Open Database"}, "notes_on_the_results": {"notes": ["Band gap (HISS): 4.40 eV, indirect, from a point near k = (0, 0.19, 0.41) to Γ. The least direct gap is 4.46 eV, at Γ. r²SCAN's own gap is 2.59 eV, and its least direct gap is 2.65 eV. Here k is in the reciprocal axes of the conventional cell."]}, "run_times": {"this_calculation": ["HISS single point with band energies (28 atoms, 24 k-points, bands at 7 k-points): 3.6 min on 16 vCPUs (AMD EPYC)."]}}